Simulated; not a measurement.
{"formula": "Zn4SeS3", "space_group": "P-43m", "property": "a dopant's or impurity's charge states, levels and formation energy", "of": {"defect": "Sn on S's site"}, "series": ["Guests on S's site in Zn4SeS3 (P-43m)", "Sn on S's site in different crystals"], "results": {"r²SCAN": {"method": {"name": "r²SCAN supercell at one k-point, searched from several starting structures in PBEsol, corrected for its size, and set against HSE06's band edges, with the energies of the states that are stable or nearly so from a larger supercell of 96 atoms", "program": "VASP 6.6.1 for the supercells and the alignment of the band edges, and our DFT code for the host's permittivities, gap in HSE06 and competing phases, with our own scripts for the search, the relaxations and the size correction", "known_error": "As it's run here, against 16 measured levels of s and p elements on a site (12 in Si or Ge), this method was 0.09 eV off on average, or 7% of the gap (34% at worst), where guessing mid-gap is 31% off. That passed our mark. It gave no value for 2 more. The tests of the method as it's run here weren't blind: the calculation, and our rules for which values count, were refined after results on those cases had been seen, though nothing was fitted to them. Formation energies were checked only for 8 interstitial 3d metals in Si, and were 0.43 eV (16%) from measured ones on average, and mostly too low.", "formation_energies": "They are VASP's, all raised by 0.04 eV, which is our DFT code's difference from it on single points at a charge of 0, each with its own elements. That is because VASP's PAW files here are lighter."}, "values": {"host_band_gap_in_HSE06_eV": 3.03, "stable_charges": [4, 2, 1, 0, -1, -2], "further_charges_may_be_stable": true, "transition_levels": [{"charges": "+4/+2", "above_valence_band_eV": 0.46, "below_conduction_band_eV": 2.58}, {"charges": "+2/+1", "above_valence_band_eV": 0.74, "below_conduction_band_eV": 2.3}, {"charges": "+1/0", "above_valence_band_eV": 1.26, "below_conduction_band_eV": 1.77}, {"charges": "0/-1", "above_valence_band_eV": 2.19, "below_conduction_band_eV": 0.84}, {"charges": "-1/-2", "above_valence_band_eV": 2.79, "below_conduction_band_eV": 0.24}], "formation_energy_with_fermi_level_at_valence_band_top_eV": {"+4": -0.35, "+3": 0.5, "+2": 0.56, "+1": 1.3, "0": 2.57, "-1": 4.76, "-2": 7.55}, "formation_energy_with_fermi_level_in_mid_gap_eV": 2.57, "growth_for_these_energies": {"favours_the_defect": "most", "chemical_potentials_from_elements_at_0_K_eV": {"Sn": 0.0, "S": -1.97}, "in_equilibrium_with": ["the phases into which the crystal would decompose, in its place", "elemental Sn", "elemental Zn", "solid ZnS from the Materials Project"]}, "unpaired_electrons": {"+4": 0, "+2": 0, "+1": null, "0": 2, "-1": 1, "-2": 0}, "capture_of_a_carrier": {"charge_before": 1, "captures": "electron", "zero_phonon_line_eV": 1.77, "relaxation_energy_eV": 0.46, "mean_phonon_energy_meV": 21, "huang_rhys_factor": 22.0, "classical_barrier_to_nonradiative_capture_eV": 0.93, "emission_peak_if_radiative_eV": 1.31, "emission_width_at_300_K_eV": 0.37}}, "bader_charges": {"method": "Bader's partition of r²SCAN's density in our DFT code, on VASP's structures and spins, in units of e. They are usually much smaller than formal charges.", "by_the_cell's_charge": {"+4": {"guest": 1.04, "atom_that_it_replaces": -0.97, "nearest_neighbours": [{"element": "Zn", "count": 1, "mean_charge": 0.92, "in_the_perfect_crystal": 0.94}, {"element": "Se", "count": 1, "mean_charge": -0.8, "in_the_perfect_crystal": -0.84}, {"element": "S", "count": 2, "mean_charge": -0.93, "in_the_perfect_crystal": -0.97}]}, "+2": {"guest": 0.34, "atom_that_it_replaces": -0.97, "nearest_neighbours": [{"element": "Zn", "count": 4, "mean_charge": 0.79, "in_the_perfect_crystal": 0.93}]}, "+1": {"guest": 0.09, "atom_that_it_replaces": -0.97, "nearest_neighbours": [{"element": "Zn", "count": 4, "mean_charge": 0.74, "in_the_perfect_crystal": 0.93}]}, "0": {"guest": -0.13, "atom_that_it_replaces": -0.97, "nearest_neighbours": [{"element": "Zn", "count": 4, "mean_charge": 0.7, "in_the_perfect_crystal": 0.93}]}, "−1": {"guest": -0.27, "atom_that_it_replaces": -0.97, "nearest_neighbours": [{"element": "Zn", "count": 4, "mean_charge": 0.63, "in_the_perfect_crystal": 0.93}]}, "−2": {"guest": -0.35, "atom_that_it_replaces": -0.97, "nearest_neighbours": [{"element": "Zn", "count": 4, "mean_charge": 0.54, "in_the_perfect_crystal": 0.93}]}}}, "second_code": {"method": "Our DFT code repeated the stable states in r²SCAN as single points on VASP's structures and spins, with its own PAW files and its own energies of the elements. It then searched each for a lower electronic state, with the spin free and the atoms held. The structures, the band edges, any change in a larger supercell and any hydrogen-like estimate are taken from the first calculation, so those aren't checked.", "levels_above_valence_band": {"(+4/+2)": {"VASP_eV": 0.46, "dft_eV": 0.48, "difference_as_percent_of_the_gap": 0.9}, "(+2/+1)": {"VASP_eV": 0.74, "dft_eV": 0.76, "difference_as_percent_of_the_gap": 0.7}, "(+1/0)": {"VASP_eV": 1.26, "dft_eV": 1.27, "difference_as_percent_of_the_gap": 0.3}, "(0/−1)": {"VASP_eV": 2.19, "dft_eV": 2.18, "difference_as_percent_of_the_gap": -0.2}, "(−1/−2)": {"VASP_eV": 2.79, "dft_eV": 2.79, "difference_as_percent_of_the_gap": -0.3}}, "formation_energy_from_the_elements_in_mid_gap": {"VASP_eV": 4.5, "dft_eV": 4.53, "difference_as_percent": 0.8}, "search_by_charge": {"+4": "It found no state more than 0.05 eV lower.", "+2": "It found no state more than 0.05 eV lower.", "+1": "It found no state more than 0.05 eV lower.", "0": "It found no state more than 0.05 eV lower.", "−1": "It found no state more than 0.05 eV lower.", "−2": "It found no state more than 0.05 eV lower."}}, "g0w0": {"method": "Our DFT code ran G₀W₀ from r²SCAN, without spin–orbit coupling, on the host's own cell, with a k-mesh of 3×3×3, and on the defect's closed shells, with the supercell's 48 sites and one k-point. A closed shell's quasiparticle gives the level with the atoms held, and our own code corrects that for the cell's size, taking its charge as a point. VASP's energy of the relaxation that follows is added where an electron leaves, and subtracted where one arrives. A level that takes several electrons at once is the mean of its steps. These levels weren't converged in the cell's size or checked against measurements, and a d or f level can depend strongly on the functional from which G₀W₀ starts.", "host's_gap_eV": 3.4, "levels": {"(+4/+2)": {"r²SCAN's_level_as_percent_of_HSE06's_gap": 15, "G₀W₀'s_level_above_its_valence_band_eV": 0.64, "as_percent_of_its_gap": 19, "steps": [{"from_charge": 4, "to_charge": 3, "G₀W₀'s_level_with_the_atoms_held_eV": 2.04, "r²SCAN's_relaxation_energy_eV": 0.69, "change_in_a_larger_supercell_eV": -0.26}, {"from_charge": 2, "to_charge": 3, "G₀W₀'s_level_with_the_atoms_held_eV": -0.33, "r²SCAN's_relaxation_energy_eV": 0.81, "change_in_a_larger_supercell_eV": -0.3}]}, "(+2/+1)": {"r²SCAN's_level_as_percent_of_HSE06's_gap": 24, "G₀W₀'s_level_above_its_valence_band_eV": 0.98, "as_percent_of_its_gap": 29, "steps": [{"from_charge": 2, "to_charge": 1, "G₀W₀'s_level_with_the_atoms_held_eV": 1.52, "r²SCAN's_relaxation_energy_eV": 0.48, "change_in_a_larger_supercell_eV": -0.05}]}, "(−1/−2)": {"r²SCAN's_level_as_percent_of_HSE06's_gap": 92, "G₀W₀'s_level_above_its_valence_band_eV": 3.07, "as_percent_of_its_gap": 90, "steps": [{"from_charge": -2, "to_charge": -1, "G₀W₀'s_level_with_the_atoms_held_eV": 2.64, "r²SCAN's_relaxation_energy_eV": 0.41, "change_in_a_larger_supercell_eV": 0.01}]}}}}, "HSE06": {"method": {"name": "HSE06 supercell at one k-point, with the atoms relaxed from where r²SCAN left them after a search in PBEsol, and corrected for its size, with r²SCAN's changes of energy in a larger supercell of 96 atoms", "program": "Our DFT code, after the semilocal runs in VASP 6.6.1, with our own scripts for the search, the relaxations and the size correction", "known_error": "As it's run here, against 18 measured levels of s and p elements on a site (13 in Si or Ge), this method was 0.08 eV off on average, or 9% of the gap (36% at worst), and mostly too high, where guessing mid-gap is 32% off. That passed our mark. The tests of the method as it's run here weren't blind: the calculation, and our rules for which values count, were refined after results on those cases had been seen, though nothing was fitted to them."}, "values": {"host_band_gap_eV": 3.03, "stable_charges": [4, 2, 1, 0, -1, -2], "further_charges_may_be_stable": true, "transition_levels": [{"charges": "+4/+2", "above_valence_band_eV": 0.6, "below_conduction_band_eV": 2.44}, {"charges": "+2/+1", "above_valence_band_eV": 0.81, "below_conduction_band_eV": 2.22}, {"charges": "+1/0", "above_valence_band_eV": 1.32, "below_conduction_band_eV": 1.71}, {"charges": "0/-1", "above_valence_band_eV": 2.21, "below_conduction_band_eV": 0.82}, {"charges": "-1/-2", "above_valence_band_eV": 2.81, "below_conduction_band_eV": 0.22}], "capture_of_a_carrier": {"charge_before": 1, "captures": "electron", "zero_phonon_line_eV": 1.71, "relaxation_energy_eV": 0.55, "mean_phonon_energy_meV": 21, "huang_rhys_factor": 26.5, "classical_barrier_to_nonradiative_capture_eV": 0.6, "emission_peak_if_radiative_eV": 1.16, "emission_width_at_300_K_eV": 0.41}}}, "DD-RSH-CAM": {"method": {"name": "DD-RSH-CAM supercell at one k-point, with the atoms relaxed from where r²SCAN left them after a search in PBEsol, and corrected for its size, with r²SCAN's changes of energy in a larger supercell of 96 atoms", "program": "Our DFT code, after the semilocal runs in VASP 6.6.1, with our own scripts for the search, the relaxations and the size correction", "known_error": "As it's run here, against 16 measured levels of s and p elements on a site (13 in Si or Ge), this method was 0.10 eV off on average, or 10% of the gap (42% at worst), and mostly too high, where guessing mid-gap is 31% off. That passed our mark. It gave no value for 2 more. The tests of the method as it's run here weren't blind: the calculation, and our rules for which values count, were refined after results on those cases had been seen, though nothing was fitted to them."}, "values": {"host_band_gap_eV": 3.71, "stable_charges": [4, 2, 1, 0, -1, -2], "further_charges_may_be_stable": true, "transition_levels": [{"charges": "+4/+2", "above_valence_band_eV": 1.04, "below_conduction_band_eV": 2.67}, {"charges": "+2/+1", "above_valence_band_eV": 1.29, "below_conduction_band_eV": 2.42}, {"charges": "+1/0", "above_valence_band_eV": 1.77, "below_conduction_band_eV": 1.94}, {"charges": "0/-1", "above_valence_band_eV": 2.67, "below_conduction_band_eV": 1.04}, {"charges": "-1/-2", "above_valence_band_eV": 3.28, "below_conduction_band_eV": 0.43}], "capture_of_a_carrier": {"charge_before": 1, "captures": "electron", "zero_phonon_line_eV": 1.94, "relaxation_energy_eV": 0.59, "mean_phonon_energy_meV": 21, "huang_rhys_factor": 28.1, "classical_barrier_to_nonradiative_capture_eV": 0.78, "emission_peak_if_radiative_eV": 1.35, "emission_width_at_300_K_eV": 0.42}}}}, "agreement": "The functionals r²SCAN, HSE06 and DD-RSH-CAM agree that this defect can turn positive (a donor level) or negative (an acceptor level), and that it is stable at a charge of +4, +2, +1, 0, −1 and −2. A level counts here however deep it is, and needn't dope the crystal. Further charges may be stable in each. Of the levels that can be compared, (+4/+2) differs most: r²SCAN, HSE06 and DD-RSH-CAM put it 15%, 20% and 28% of the way up their gaps, and differ by 13% of the gap. These results aren't independent: the hybrids start from r²SCAN's structures and spins, or from each other's, and try no other charge, and r²SCAN takes HSE06's band edges.", "formation_energy_from_the_elements_in_mid_gap": {"about": "The guest comes from its element at 0 K, and any atom that it replaces returns to its own, so no compound limits their chemical potentials. The Fermi level is in the middle of HSE06's gap, and each method has its own lowest charge there. The elements have r²SCAN's structures and magnetic orders in each method, but for weak moments and moves worth under 0.05 eV, and any change that r²SCAN found in a larger supercell is added in each. Unless it's noted otherwise, the r²SCAN and rev-vdW-DF2 values are VASP's, shifted by our DFT code's difference from it on single points in r²SCAN. The HSE06 value comes from the same code and supercells as its levels, with no dispersion forces. The rev-vdW-DF2 value comes from single points in VASP on r²SCAN's structures and spins, at each charge within 0.5 eV of the lowest in r²SCAN. HSE06's and rev-vdW-DF2's formation energies haven't been checked against measurements.", "r²SCAN": {"program": "VASP, shifted towards our DFT code", "charge": 0, "energy_eV": 4.53}, "HSE06": {"program": "our DFT code", "charge": 0, "energy_eV": 4.76, "by_charge_with_fermi_level_at_valence_band_top_eV": {"+4": 1.43, "+2": 2.62, "+1": 3.44, "0": 4.76, "−1": 6.97, "−2": 9.78}}, "rev-vdW-DF2": {"program": "VASP, shifted towards our DFT code", "charge": 0, "energy_eV": 4.28}, "agreement": {"on_the_sign": "they agree", "spread_eV": 0.48, "spread_as_percent_of_the_mean_size": 11}}, "explaining_quantities": {"about": "These are for the first supercell, and the charges that came out stable, except those whose energy is only an estimate. Each functional relaxes from the last one's structure, and stops once it's predicted to gain under 8 meV more (16 in r²SCAN, after its first step), so distances may be a few hundredths of an Å off its own minimum, or still the last one's. One k-point can split bonds that should be equal, by as much as 6% for a soft centre in a narrow gap, and so a splitting of that size doesn't show a real distortion. A guest's move off its site may be false too. Orbitals are Kohn–Sham ones at the supercell's one k-point, which misses the band edges, and count from that functional's own valence-band top with no correction for the cell's charge, so they aren't transition levels. The nearest atoms needn't all be bonded.", "host_band_edges_on_r²SCAN's_structure_with_the_mean_potentials_aligned": {"r²SCAN": {"valence_band_top_eV": 0.0, "conduction_band_bottom_eV": 2.4}, "HSE06": {"valence_band_top_eV": -0.42, "conduction_band_bottom_eV": 2.62}}, "host_static_permittivity_in_r²SCAN_principal_values": [8.8, 8.8, 8.8], "r²SCAN": {"moments_and_shares": "within VASP's atomic spheres", "nearest_atoms_of_the_replaced_atom_Å": {"Zn": [2.34, 2.34, 2.34, 2.34]}, "by_charge": {"+4": {"nearest_atoms_Å": {"S": [2.69, 2.7], "Se": [2.73], "Zn": [2.96]}, "guest_off_its_site_Å": 1.43, "largest_move_of_a_host_atom_Å": 2.05, "the_cell's_moment_μB": 0, "highest_filled_orbital": {"eV": -0.49, "percent_on_the_guest": 0}, "lowest_empty_orbital": {"eV": 2.37, "percent_on_the_guest": 43}}, "+2": {"no_atom_moved_in_this_functional": true, "nearest_atoms_Å": {"Zn": [2.71, 2.71, 2.77, 2.8], "Se": [3.35]}, "guest_off_its_site_Å": 0.17, "largest_move_of_a_host_atom_Å": 0.62, "the_cell's_moment_μB": 0, "highest_filled_orbital": {"eV": 0.08, "percent_on_the_guest": 34}, "lowest_empty_orbital": {"eV": 1.2, "percent_on_the_guest": 43}}, "+1": {"is_settled": false, "no_atom_moved_in_this_functional": true, "nearest_atoms_Å": {"Zn": [2.6, 2.61, 2.67, 2.73]}, "guest_off_its_site_Å": 0.09, "largest_move_of_a_host_atom_Å": 0.46, "the_cell's_moment_μB": 1, "moment_on_the_guest_μB": 0.29, "highest_filled_orbital": {"eV": 0.67, "percent_on_the_guest": 38}, "lowest_empty_orbital": {"eV": 1.31, "percent_on_the_guest": 42}}, "0": {"no_atom_moved_in_this_functional": true, "nearest_atoms_Å": {"Zn": [2.57, 2.57, 2.58, 2.59]}, "guest_off_its_site_Å": 0.0, "largest_move_of_a_host_atom_Å": 0.29, "the_cell's_moment_μB": 2, "moment_on_the_guest_μB": 0.56, "highest_filled_orbital": {"eV": 0.88, "percent_on_the_guest": 38}, "lowest_empty_orbital": {"eV": 1.77, "percent_on_the_guest": 38}}, "-1": {"no_atom_moved_in_this_functional": true, "nearest_atoms_Å": {"Zn": [2.5, 2.5, 2.51, 2.51]}, "guest_off_its_site_Å": 0.03, "largest_move_of_a_host_atom_Å": 0.22, "the_cell's_moment_μB": 1, "moment_on_the_guest_μB": 0.28, "highest_filled_orbital": {"eV": 1.43, "percent_on_the_guest": 36}, "lowest_empty_orbital": {"eV": 2.07, "percent_on_the_guest": 38}}, "-2": {"nearest_atoms_Å": {"Zn": [2.44, 2.44, 2.44, 2.44]}, "guest_off_its_site_Å": 0.02, "largest_move_of_a_host_atom_Å": 0.15, "the_cell's_moment_μB": 0, "highest_filled_orbital": {"eV": 1.67, "percent_on_the_guest": 36}, "lowest_empty_orbital": {"eV": 3.89, "percent_on_the_guest": 1}}}}, "HSE06": {"moments_and_shares": "Hirshfeld's and Voronoi's, in our DFT code", "nearest_atoms_of_the_replaced_atom_Å": {"Zn": [2.34, 2.34, 2.34, 2.34]}, "by_charge": {"+4": {"nearest_atoms_Å": {"S": [2.65, 2.66], "Se": [2.7], "Zn": [2.94]}, "guest_off_its_site_Å": 1.45, "largest_move_of_a_host_atom_Å": 2.06, "the_cell's_moment_μB": 0, "highest_filled_orbital": {"eV": -0.5, "percent_on_the_guest": 1}, "lowest_empty_orbital": {"eV": 3.05, "percent_on_the_guest": 36}}, "+2": {"nearest_atoms_Å": {"Zn": [2.74, 2.76, 2.81, 2.85], "Se": [3.32, 3.41]}, "guest_off_its_site_Å": 0.17, "largest_move_of_a_host_atom_Å": 0.66, "the_cell's_moment_μB": 0, "highest_filled_orbital": {"eV": 0.3, "percent_on_the_guest": 34}, "lowest_empty_orbital": {"eV": 1.95, "percent_on_the_guest": 40}}, "+1": {"nearest_atoms_Å": {"Zn": [2.62, 2.64, 2.72, 2.78]}, "guest_off_its_site_Å": 0.12, "largest_move_of_a_host_atom_Å": 0.49, "the_cell's_moment_μB": 1, "moment_on_the_guest_μB": 0.44, "highest_filled_orbital": {"eV": 0.88, "percent_on_the_guest": 36}, "lowest_empty_orbital": {"eV": 2.05, "percent_on_the_guest": 39}}, "0": {"nearest_atoms_Å": {"Zn": [2.59, 2.6, 2.6, 2.61]}, "guest_off_its_site_Å": 0.01, "largest_move_of_a_host_atom_Å": 0.31, "the_cell's_moment_μB": 2, "moment_on_the_guest_μB": 0.84, "highest_filled_orbital": {"eV": 1.1, "percent_on_the_guest": 35}, "lowest_empty_orbital": {"eV": 2.46, "percent_on_the_guest": 34}}, "-1": {"nearest_atoms_Å": {"Zn": [2.5, 2.51, 2.52, 2.53]}, "guest_off_its_site_Å": 0.03, "largest_move_of_a_host_atom_Å": 0.24, "the_cell's_moment_μB": 1, "moment_on_the_guest_μB": 0.41, "highest_filled_orbital": {"eV": 1.62, "percent_on_the_guest": 31}, "lowest_empty_orbital": {"eV": 2.69, "percent_on_the_guest": 33}}, "-2": {"nearest_atoms_Å": {"Zn": [2.45, 2.45, 2.46, 2.46]}, "guest_off_its_site_Å": 0.02, "largest_move_of_a_host_atom_Å": 0.14, "the_cell's_moment_μB": 0, "highest_filled_orbital": {"eV": 1.9, "percent_on_the_guest": 30}, "lowest_empty_orbital": {"eV": 4.55, "percent_on_the_guest": 1}}}}, "DD-RSH-CAM": {"moments_and_shares": "Hirshfeld's and Voronoi's, in our DFT code", "nearest_atoms_of_the_replaced_atom_Å": {"Zn": [2.34, 2.34, 2.34, 2.34]}, "by_charge": {"+4": {"nearest_atoms_Å": {"S": [2.65, 2.65], "Se": [2.7], "Zn": [2.97]}, "guest_off_its_site_Å": 1.48, "largest_move_of_a_host_atom_Å": 2.11, "the_cell's_moment_μB": 0, "highest_filled_orbital": {"eV": -0.47, "percent_on_the_guest": 1}, "lowest_empty_orbital": {"eV": 3.6, "percent_on_the_guest": 35}}, "+2": {"nearest_atoms_Å": {"Zn": [2.73, 2.77, 2.82, 2.89], "Se": [3.2, 3.26]}, "guest_off_its_site_Å": 0.23, "largest_move_of_a_host_atom_Å": 0.74, "the_cell's_moment_μB": 0, "highest_filled_orbital": {"eV": 0.39, "percent_on_the_guest": 35}, "lowest_empty_orbital": {"eV": 2.7, "percent_on_the_guest": 40}}, "+1": {"nearest_atoms_Å": {"Zn": [2.64, 2.65, 2.72, 2.78]}, "guest_off_its_site_Å": 0.12, "largest_move_of_a_host_atom_Å": 0.52, "the_cell's_moment_μB": 1, "moment_on_the_guest_μB": 0.46, "highest_filled_orbital": {"eV": 1.07, "percent_on_the_guest": 38}, "lowest_empty_orbital": {"eV": 2.72, "percent_on_the_guest": 40}}, "0": {"nearest_atoms_Å": {"Zn": [2.61, 2.62, 2.62, 2.63]}, "guest_off_its_site_Å": 0.01, "largest_move_of_a_host_atom_Å": 0.33, "the_cell's_moment_μB": 2, "moment_on_the_guest_μB": 0.89, "highest_filled_orbital": {"eV": 1.3, "percent_on_the_guest": 38}, "lowest_empty_orbital": {"eV": 3.15, "percent_on_the_guest": 35}}, "-1": {"nearest_atoms_Å": {"Zn": [2.51, 2.51, 2.53, 2.53]}, "guest_off_its_site_Å": 0.03, "largest_move_of_a_host_atom_Å": 0.24, "the_cell's_moment_μB": 1, "moment_on_the_guest_μB": 0.43, "highest_filled_orbital": {"eV": 1.85, "percent_on_the_guest": 33}, "lowest_empty_orbital": {"eV": 3.36, "percent_on_the_guest": 34}}, "-2": {"nearest_atoms_Å": {"Zn": [2.46, 2.46, 2.47, 2.47]}, "guest_off_its_site_Å": 0.03, "largest_move_of_a_host_atom_Å": 0.16, "the_cell's_moment_μB": 0, "highest_filled_orbital": {"eV": 2.14, "percent_on_the_guest": 32}, "lowest_empty_orbital": {"eV": 5.19, "percent_on_the_guest": 1}}}}}, "structure": {"host": {"relaxed_in": "r²SCAN", "relaxed_by": "our DFT code", "cell": {"a": 5.459}, "sites": [["Zn", "4e", 0.2564, 0.2564, 0.2564], ["Se", "1a", 0, 0, 0], ["S", "3c", 0, 0.5, 0.5]], "starting_structure": "an ordered model of a disordered alloy, made by putting other elements into a structure from the Materials Project or the Crystallography Open Database and relaxing it with the learned potential PET-OMat"}, "defect_in_r²SCAN": {"supercell_vectors_Å": [[-5.459, -5.459, 5.459], [-5.459, 5.459, 5.459], [-5.459, 0.0, -10.918]], "the_16_nearest_atoms_from_the_guest_by_charge_Å": {"+4": [["S", 1.8, -0.76, 1.86], ["S", 1.78, 1.86, -0.79], ["Se", -0.8, 1.86, 1.83], ["Zn", 1.94, 1.6, 1.56], ["Zn", 0.82, -2.4, -2.42], ["Zn", -2.73, 0.84, -2.4], ["Zn", -2.74, -2.43, 0.86], ["Zn", 3.24, -2.12, 0.52], ["Zn", 3.26, 0.55, -2.15], ["Zn", 0.4, 3.4, -2.07], ["Zn", 0.5, -2.12, 3.37], ["Se", -0.88, -3.44, 1.89], ["Se", -0.91, 1.91, -3.45], ["Zn", -2.29, 0.53, 3.32], ["S", 1.9, -0.76, -3.52], ["S", 1.89, -3.53, -0.78]], "+2": [["Zn", 2.04, 1.32, 1.2], ["Zn", -1.87, -1.47, 1.29], ["Zn", 1.84, -1.41, -1.5], ["Zn", -1.91, 1.36, -1.53], ["Se", 0.11, 2.41, 2.32], ["Se", 0.09, -2.58, 2.33], ["Se", -0.05, 2.47, -2.66], ["Se", -0.01, -2.62, -2.65], ["S", -2.9, -0.04, 2.68], ["S", 2.97, -0.14, 2.62], ["S", -2.89, 2.73, -0.03], ["S", 2.96, 2.75, -0.28], ["S", -2.86, -0.14, -2.9], ["S", -2.9, -2.89, -0.12], ["S", 2.95, -2.87, -0.17], ["S", 2.93, -0.03, -2.94]], "+1, not settled": [["Zn", 1.63, -1.39, -1.47], ["Zn", 1.66, 1.43, 1.42], ["Zn", -1.91, -1.31, 1.34], ["Zn", -1.95, 1.34, -1.36], ["Se", -0.07, -2.53, 2.51], ["Se", -0.15, 2.56, -2.55], ["Se", -0.13, -2.66, -2.65], ["Se", -0.01, 2.7, 2.67], ["S", 2.78, -2.77, -0.04], ["S", 2.78, -0.02, 2.78], ["S", 2.77, 2.8, -0.06], ["S", 2.8, 0.04, -2.82], ["S", -2.95, 2.79, 0.08], ["S", -2.98, -2.79, -0.01], ["S", -2.97, 0.04, 2.8], ["S", -2.98, -0.06, -2.8]], "0": [["Zn", -1.66, -1.39, 1.38], ["Zn", 1.66, -1.39, -1.38], ["Zn", -1.68, 1.39, -1.38], ["Zn", 1.68, 1.4, 1.39], ["Se", 0.0, -2.69, -2.68], ["Se", 0.0, -2.69, 2.68], ["Se", -0.05, 2.7, -2.68], ["Se", 0.05, 2.7, 2.69], ["S", -2.84, 0.01, 2.78], ["S", 2.84, 0.02, -2.78], ["S", -2.83, -0.02, -2.79], ["S", 2.83, -0.02, 2.8], ["S", -2.83, 2.8, 0.04], ["S", 2.83, 2.8, -0.03], ["S", -2.84, -2.81, 0.0], ["S", 2.85, -2.81, 0.0]], "-1": [["Zn", -1.51, -1.32, 1.48], ["Zn", -1.53, 1.31, -1.49], ["Zn", 1.61, 1.27, 1.44], ["Zn", 1.6, -1.3, -1.43], ["Se", 0.07, 2.72, 2.73], ["Se", 0.05, -2.74, -2.73], ["S", -2.74, 2.74, -0.03], ["S", -2.75, -2.76, 0.02], ["Se", -0.01, 2.75, -2.76], ["Se", 0.02, -2.76, 2.76], ["S", 2.8, 2.74, 0.02], ["S", 2.82, -2.77, -0.01], ["S", -2.82, 0.01, 2.82], ["S", -2.81, -0.04, -2.86], ["S", 2.88, 0.01, -2.82], ["S", 2.88, -0.04, 2.85]], "-2": [["Zn", 1.45, -1.41, -1.36], ["Zn", 1.45, 1.4, 1.38], ["Zn", -1.45, 1.4, -1.37], ["Zn", -1.45, -1.41, 1.37], ["S", 2.78, -0.02, -2.77], ["S", -2.78, -0.02, 2.77], ["S", 2.79, 0.03, 2.82], ["S", -2.8, 0.03, -2.81], ["Se", -0.02, 2.82, -2.79], ["Se", 0.02, 2.82, 2.79], ["S", 2.79, 2.83, 0.03], ["S", -2.79, 2.83, -0.03], ["Se", 0.02, -2.82, -2.81], ["S", 2.81, -2.82, 0.0], ["S", -2.81, -2.82, 0.0], ["Se", -0.02, -2.82, 2.82]]}}}, "notes": {"on all the methods": ["Charges from +4 to −2 were calculated, in a supercell of 48 atoms whose images lie 9.5 Å apart. There, at one mean-value k-point, away from Γ, VASP relaxed 81 defect structures with PBEsol, and then, with r²SCAN, the best at each charge that the defect held. A relaxation stops, often at its first step in the second functional, once it is predicted to gain under 4 meV more in the first or 8 meV in the second (16 after its first step), and that gain is counted. One that runs out of steps may have up to 50 meV left. The size correction (after Kumagai and Oba) uses a static permittivity of 8.8. Of the structures in PBEsol, 44 began from random distortions, at charges of +4, +3, +2, +1, 0, −1 and −2. Where PBEsol left other forms near the best there, the lowest few were relaxed in r²SCAN too. Last, nine in PBEsol began from the best structure of a nearby charge. That stage found no clearly lower state that is counted. Since the first supercell's size can decide between close structures, two more of them, at a charge of +2, were relaxed in r²SCAN in a larger one too. No clearly lower state came of that.", "No charge more positive than +4 was calculated, though it may reach one, so a level may be missing, and the formation energy too high.", "Only the nearest neighbours are listed, so longer bonds may be left out.", "Every value leaves out spin–orbit coupling, which in r²SCAN narrows the host's gap by 0.05 eV (2%).", "The host was relaxed with its symmetry kept. On a coarser k-mesh that both codes took, VASP's gap with the supercell's PAW files differs from our DFT code's in HSE06 by −0.020 eV (−0.7%), and in DD-RSH-CAM by −0.018 eV (−0.5%).", "DD-RSH-CAM's share of exact exchange comes from the electronic permittivity in r²SCAN, and wasn't made self-consistent. Fitted to the screening in the random-phase approximation on r²SCAN's bands, its inverse range is 1.28 Å⁻¹.", "The search can still miss a lower structure. In 91 settled defects of a random sample, twelve further random starting structures at each charge that they held lowered the least energy at some Fermi level by over 0.1 eV in 11, in r²SCAN's first supercell. The median of those falls was 0.4 eV (17% of the gap), and the largest 1.9 eV. Counting unstable charges too, 27 of 424 states fell by over 0.1 eV. This record's values include no such further random structures.", "To scale any error here, 0.1 eV is 3.3% of this crystal's gap in HSE06. The tests and other runs of ours that the methods' notes cite mostly used earlier builds of the programs."], "on r²SCAN": ["Aligned by the mean electrostatic potential, HSE06's valence-band top lies 0.42 eV below r²SCAN's, and its conduction-band bottom 0.22 eV above r²SCAN's, whose gap is 2.40 eV with the supercell's settings. Unless it is said below, a deep level stays put while those edges move, so its depth changes by that edge's shift.", "With r²SCAN, VASP also relaxed the states that are stable or nearly so in a larger supercell, of 96 atoms whose images lie 13.4 Å apart, and corrected them likewise. That changed their energies by +0.63 eV at +4, +0.37 eV at +3, +0.07 eV at +2, +0.02 eV at +1, −0.01 eV at 0, +0.01 eV at −1, +0.01 eV at −1 with the hole trapped and +0.03 eV at −2. The results include those changes, while the structures and the relaxation that follows a capture are the first cell's. Any other charge takes the change of the nearest one that was repeated without a trapped carrier. Counting from the valence-band top, the first cell alone gave (+4/+2) at 0.74 eV; (+2/+1) at 0.79 eV; (+1/0) at 1.29 eV; (0/−1) at 2.17 eV; (−1/−2) at 2.78 eV. A still larger cell might move (+4/+2) by up to as much again, either way.", "The level (+4/+2) takes more than one electron at once (negative U), and there the charge +3 lies 0.39 eV higher.", "At a charge of −2, it has 4 Zn at 2.44 Å, where S had 4 Zn at 2.34 Å. At a charge of −1, with one unpaired electron and 43% of the atoms' spin on one Sn, it has 4 Zn at 2.50 Å, where S had 4 Zn at 2.34 Å. At a charge of 0, with two unpaired electrons and 45% of the atoms' spin on one Sn, it has 4 Zn at 2.58 Å, where S had 4 Zn at 2.34 Å. At a charge of +1, with one unpaired electron and 46% of the atoms' spin on one Sn, it has 4 Zn at 2.60 to 2.73 Å, where S had 4 Zn at 2.34 Å. At a charge of +2, it has 4 Zn at 2.71 to 2.80 Å, where S had 4 Zn at 2.34 Å.", "These energies put the crystal 8 meV per atom above its competing phases of other formulas, which is within the functional's error, so it is taken as level with them, which narrows the chemical potentials' range or fixes them.", "At a charge of +1 the defect can capture an electron from the conduction-band bottom, which frees 1.77 eV. The atoms then move, by 4.4 amu^½ Å in mass-weighted distance, and give 0.46 eV to phonons, so the emission peaks at 1.31 eV. Of that relaxation, 0.11 eV is the correction for the cell's size, mostly for the ions' polarisation beyond it. The motion and its forces are only those within the cell. By the forces that set off that motion, the phonons' mean energy is 21 meV, and so the Huang–Rhys factor is 22. That makes the band 0.23 eV wide at half its height in the cold, and 0.37 eV at 300 K. The two states' parabolas cross 0.93 eV up, which is the classical barrier to capture without light. Any error in HSE06's gap passes into these energies. Stiff modes rule the phonons' mean energy, so the Huang–Rhys factor is a lower bound. In our tests of an earlier version of this method in GaN, emission peaks were 0.15 to 0.9 eV too low, or 4 to 26% of its gap.", "The spin isn't settled, since in the first supercell, with three unpaired electrons the charge of +1 lies only about 0.04 eV higher than with one. That near the conduction-band bottom, and at so high a charge, (−1/−2) may not lie in the gap at all, given the error of the correction for the cell's size.", "With the Fermi level less than 0.09 eV above the valence-band top its energy is below zero, so it would form until it had pushed the Fermi level back.", "The size correction reaches 2.7 eV in the first supercell, so the energy at a charge of +4 and +3 is less sure. Its structure at a charge of +4 isn't described here, and may differ by bonds that are broken or made. HSE06 often makes so wide a gap too narrow, by a few tenths of an eV or, in the widest, by over 2 eV, so levels may lie further from one edge or both than is given, and one just inside the true gap may be missed. The edges' error also passes into the formation energies of charged states, and of those with a shallow or localised carrier.", "The chemical potentials rest on energies at 0 K in r²SCAN, by our DFT code, of the elements, the host and any competing phases, each relaxed within its symmetry and searched for lower magnetic states in small cells. Those phases were picked from lists of known and predicted crystals by earlier calculations and learned potentials' estimates, so one may have been missed. Unmeasured cells that seem to be only the host with a little of the guest weren't counted."], "on HSE06": ["Our DFT code then relaxed the perfect cell and ten of the defect's structures in HSE06, on the same lattice. The perfect cell's atoms hardly moved. The valence-band top and the gap of 3.03 eV are HSE06's by our DFT code for the crystal's own cell, whose atoms were relaxed likewise, but on a k-mesh and with its symmetry kept. That hardly changed the gap.", "At each structure's end our DFT code searched for a lower electronic state, with the net spin free. The atoms were held in that search, so it can miss a state that is lower only once they have moved. For the states that count it found none more than 0.03 eV lower.", "With r²SCAN, VASP also relaxed the states that are stable or nearly so in a larger supercell, of 96 atoms whose images lie 13.4 Å apart, and corrected them likewise. That changed their energies by +0.63 eV at +4, +0.37 eV at +3, +0.07 eV at +2, +0.02 eV at +1, −0.01 eV at 0, +0.01 eV at −1 and +0.03 eV at −2. HSE06 wasn't run in that cell, and its energies at those charges are given the same changes. A still larger cell might move a level by up to as much again, either way. Any other charge takes the change of the nearest one that was repeated without a trapped carrier. Where its own hole is spread and not trapped, that state takes the change of the one without it.", "As the Fermi level rises through the gap, the defect's charge goes from +4 to +2, then +1, then 0, then −1, then −2. (+4/+2) lies 0.60 eV above the valence-band top and 2.44 eV below the conduction-band bottom. It takes more than one electron at once (negative U), and there the charge +3 lies 0.33 eV higher. (+2/+1) lies 0.81 eV above the valence-band top and 2.22 eV below the conduction-band bottom. (+1/0) lies 1.32 eV above the valence-band top and 1.71 eV below the conduction-band bottom. (0/−1) lies 2.21 eV above the valence-band top and 0.82 eV below the conduction-band bottom. (−1/−2) lies 2.81 eV above the valence-band top and 0.22 eV below the conduction-band bottom.", "Counting from the valence-band top, the study from r²SCAN's energies, in the same gap, has (+4/+2) at 0.46 eV; (+2/+1) at 0.74 eV; (+1/0) at 1.26 eV; (0/−1) at 2.19 eV; (−1/−2) at 2.79 eV.", "At a charge of −2, it has 4 Zn at 2.45 Å, where S had 4 Zn at 2.34 Å. At a charge of −1, with one unpaired electron and 41% of the atoms' spin on one Sn, it has 4 Zn at 2.50 to 2.53 Å, where S had 4 Zn at 2.34 Å. At a charge of 0, with two unpaired electrons and 42% of the atoms' spin on one Sn, it has 4 Zn at 2.60 Å, where S had 4 Zn at 2.34 Å. At a charge of +1, with one unpaired electron and 45% of the atoms' spin on one Sn, it has 4 Zn at 2.62 to 2.78 Å, where S had 4 Zn at 2.34 Å. At a charge of +2, it has 4 Zn at 2.74 to 2.85 Å and 1 Se at 3.32 Å, where S had 4 Zn at 2.34 Å.", "The defect's own relaxation in HSE06 gained 0.01 eV at +4, 0.02 eV at +3, 0.03 eV at +2, 0.02 eV at +1, 0.01 eV at 0, 0.01 eV at −1 and 0.01 eV at −2.", "At a charge of +1 the defect can capture an electron from the conduction-band bottom, which frees 1.71 eV. The atoms then move, by 4.8 amu^½ Å in mass-weighted distance, and give 0.55 eV to phonons, so the emission peaks at 1.16 eV. Of that relaxation, 0.12 eV is the correction for the cell's size, mostly for the ions' polarisation beyond it. The motion and its forces are only those within the cell. By the forces that set off that motion, the phonons' mean energy is 21 meV, and so the Huang–Rhys factor is 27. That makes the band 0.25 eV wide at half its height in the cold, and 0.41 eV at 300 K. The two states' parabolas cross 0.60 eV up, which is the classical barrier to capture without light. Any error in HSE06's gap passes into these energies. Stiff modes rule the phonons' mean energy, so the Huang–Rhys factor is a lower bound. This hybrid's light, as it's calculated here, wasn't checked against measurement.", "That near the conduction-band bottom, and at so high a charge, (−1/−2) may not lie in the gap at all, given the error of the correction for the cell's size.", "HSE06 often makes so wide a gap too narrow, by a few tenths of an eV or, in the widest, by over 2 eV, so levels may lie further from one edge or both than is given, and one just inside the true gap may be missed."], "on DD-RSH-CAM": ["Our DFT code then relaxed the perfect cell and ten of the defect's structures in DD-RSH-CAM, on the same lattice. The perfect cell's atoms hardly moved. The valence-band top and the gap of 3.71 eV are DD-RSH-CAM's by our DFT code for the crystal's own cell, whose atoms were relaxed likewise, but on a k-mesh and with its symmetry kept. That widened the gap by 0.01 eV. DD-RSH-CAM's share of exact exchange falls from 100% at short range to 18% at long range, which is the inverse of the crystal's electronic permittivity, and is half way between at 0.4 Å.", "At each structure's end our DFT code searched for a lower electronic state, with the net spin free. The atoms were held in that search, so it can miss a state that is lower only once they have moved. For the states that count it found none more than 0.03 eV lower.", "With r²SCAN, VASP also relaxed the states that are stable or nearly so in a larger supercell, of 96 atoms whose images lie 13.4 Å apart, and corrected them likewise. That changed their energies by +0.63 eV at +4, +0.37 eV at +3, +0.07 eV at +2, +0.02 eV at +1, −0.01 eV at 0, +0.01 eV at −1 and +0.03 eV at −2. DD-RSH-CAM wasn't run in that cell, and its energies at those charges are given the same changes. A still larger cell might move a level by up to as much again, either way. Any other charge takes the change of the nearest one that was repeated without a trapped carrier. Where its own hole is spread and not trapped, that state takes the change of the one without it.", "As the Fermi level rises through the gap, the defect's charge goes from +4 to +2, then +1, then 0, then −1, then −2. (+4/+2) lies 1.04 eV above the valence-band top and 2.67 eV below the conduction-band bottom. It takes more than one electron at once (negative U), and there the charge +3 lies 0.29 eV higher. (+2/+1) lies 1.29 eV above the valence-band top and 2.42 eV below the conduction-band bottom. (+1/0) lies 1.77 eV above the valence-band top and 1.94 eV below the conduction-band bottom. (0/−1) lies 2.67 eV above the valence-band top and 1.04 eV below the conduction-band bottom. (−1/−2) lies 3.28 eV above the valence-band top and 0.43 eV below the conduction-band bottom.", "Counting from the valence-band top, the study from r²SCAN's energies, in HSE06's gap of 3.0 eV, has (+4/+2) at 0.46 eV; (+2/+1) at 0.74 eV; (+1/0) at 1.26 eV; (0/−1) at 2.19 eV; (−1/−2) at 2.79 eV. That puts (+4/+2) 2.58 eV, (+2/+1) 2.30 eV, (+1/0) 1.77 eV, (0/−1) 0.84 eV and (−1/−2) 0.24 eV below HSE06's conduction-band bottom.", "At a charge of −2, it has 4 Zn at 2.47 Å, where S had 4 Zn at 2.34 Å. At a charge of −1, with one unpaired electron and 43% of the atoms' spin on one Sn, it has 4 Zn at 2.52 Å, where S had 4 Zn at 2.34 Å. At a charge of 0, with two unpaired electrons and 44% of the atoms' spin on one Sn, it has 4 Zn at 2.62 Å, where S had 4 Zn at 2.34 Å. At a charge of +1, with one unpaired electron and 46% of the atoms' spin on one Sn, it has 4 Zn at 2.64 to 2.78 Å, where S had 4 Zn at 2.34 Å. At a charge of +2, it has 4 Zn at 2.73 to 2.89 Å and 2 Se at 3.20 to 3.26 Å, where S had 4 Zn at 2.34 Å, and 3 Zn atoms have moved 0.6 to 0.7 Å away from the defect's site.", "The defect's own relaxation in DD-RSH-CAM gained 0.07 eV at +4, 0.06 eV at +3, 0.11 eV at +2, 0.06 eV at +1, 0.02 eV at 0, 0.01 eV at −1 and 0.02 eV at −2.", "At a charge of +1 the defect can capture an electron from the conduction-band bottom, which frees 1.94 eV. The atoms then move, by 5.5 amu^½ Å in mass-weighted distance, and give 0.59 eV to phonons, so the emission peaks at 1.35 eV. Of that relaxation, 0.12 eV is the correction for the cell's size, mostly for the ions' polarisation beyond it. The motion and its forces are only those within the cell. By the forces that set off that motion, the phonons' mean energy is 21 meV, and so the Huang–Rhys factor is 28. That makes the band 0.26 eV wide at half its height in the cold, and 0.42 eV at 300 K. The two states' parabolas cross 0.78 eV up, which is the classical barrier to capture without light. Any error in DD-RSH-CAM's gap passes into these energies. Stiff modes rule the phonons' mean energy, so the Huang–Rhys factor is a lower bound. This hybrid's light, as it's calculated here, wasn't checked against measurement."]}, "run_times": ["HSE06 single point, with a search for lower states, in our DFT code, 2 runs (48 atoms): 111 to 132 s each on 8 vCPUs (AMD EPYC).", "HSE06 relaxation, with a search for lower states, in our DFT code, 11 runs (48 atoms): 55 to 396 s each on 8 vCPUs (AMD EPYC, Intel Xeon).", "HSE06 band edges of the host in our DFT code (8 atoms): 5 s on 16 vCPUs (AMD EPYC).", "HSE06 relaxation of the host's own cell in our DFT code (8 atoms): 12 s on 8 vCPUs (AMD EPYC).", "HSE06 band edges of the host in our DFT code (8 atoms): 9 s on 8 vCPUs (AMD EPYC).", "DD-RSH-CAM single point, with a search for lower states, in our DFT code, 2 runs (48 atoms): 128 to 185 s each on 8 vCPUs (AMD EPYC, Intel Xeon).", "DD-RSH-CAM relaxation, with a search for lower states, in our DFT code, 11 runs (48 atoms): 63 to 670 s each on 8 vCPUs (AMD EPYC, Intel Xeon).", "DD-RSH-CAM band edges of the host in our DFT code (8 atoms): 8 s on 16 vCPUs (AMD EPYC).", "DD-RSH-CAM relaxation of the host's own cell in our DFT code (8 atoms): 11 s on 8 vCPUs (AMD EPYC).", "DD-RSH-CAM band edges of the host in our DFT code (8 atoms): 12 s on 8 vCPUs (AMD EPYC).", "HSE06 single point of a reference in our DFT code, 2 runs (2 to 32 atoms): 12 to 44 s each on 8 vCPUs (AMD EPYC).", "r²SCAN single point, with a search for lower states, in our DFT code, 7 runs (48 atoms): 29 to 127 s each on 8 vCPUs (AMD EPYC, Intel Xeon).", "r²SCAN single point of a reference in our DFT code, 2 runs (2 to 32 atoms): 4 to 7 s each on 8 vCPUs (AMD EPYC).", "G₀W₀ of the host in our DFT code (8 atoms): 8 s on 16 vCPUs (AMD EPYC).", "G₀W₀ of a doped supercell in our DFT code, 3 runs (48 atoms): 40 to 112 s each on 16 vCPUs (AMD EPYC, Intel Xeon)."]}